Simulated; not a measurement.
{"formula": "SnSe", "space_group": "Cmcm", "property": "point defect", "of": {"defect": "Mg on Sn's site"}, "method": {"name": "HSE06 supercell at one k-point, with the atoms held where r²SCAN+rVV10 left them after a search in PBEsol, and corrected for its size", "program": "VASP 6.6.1, with our DFT code for the band gap and the permittivities, and pydefect 0.10.1 for the correction", "known_error": "This sort of defect wasn't checked systematically, but donors' levels deeper than 0.1 eV were 0.3 eV from measured ones on average, and anion vacancies' 0.5 eV."}, "notes": ["An electron that might trap itself beside it wasn't sought. Places off the site weren't searched at a charge of 0, and so small an ion may lie lower at one. Only the nearest neighbours are listed, so longer bonds may be left out.", "The remaining notes are on the crystal's structure and ground state.", "A real form can lie above another if it is made at high pressure or temperature. DFT can also misrank two forms, as r²SCAN puts rutile above anatase, and hcp Co above bcc."], "caution": "Some of these results are doubtful; see the notes after them.", "values": {"host_band_gap_eV": 0.48, "stable_charges": [0], "transition_levels": []}, "structure": {"cell": {"a": 4.249, "b": 11.787, "c": 4.224}, "sites": [["Sn", "4c", 0, 0.1252, 0.25], ["Se", "4c", 0, 0.3547, 0.25]], "relaxed_in": "r²SCAN+rVV10", "starting_structure": "a calculated one from the Materials Project"}, "ground_state": {"method": "r²SCAN+rVV10", "program": "our DFT code", "energy_above_hull_meV_per_atom": 20, "magnetic_order": "none"}, "notes_on_the_results": {"notes": ["By its imaginary polar vibration the perfect crystal would distort at 0 K, and these numbers are for the undistorted form.", "Charges from +2 to −2 were calculated, in a supercell of 48 atoms whose images lie 11.8 Å apart. There, at one mean-value k-point, away from Γ, VASP relaxed 13 defect structures with PBEsol, and then, with r²SCAN+rVV10, the best at each charge that the defect held. A relaxation stops, often at its first step in the second functional, once it is predicted to gain under 4 meV more in the first or 8 meV in the second, and that gain is counted. One that runs out of steps may have up to 50 meV left. The size correction (after Kumagai and Oba) uses a static permittivity taken as 21 to over 200 by axis. In our DFT code's perturbation theory with r²SCAN a polar vibration is imaginary, at 68i cm⁻¹, so the crystal has no static permittivity of its own, and that vibration is taken as real and very soft.", "VASP then ran HSE06 on one of the defect's structures and on the perfect cell, with the atoms held. Those are the states that were stable in r²SCAN or might become so, and the hybrid hasn't tested any other charge. The valence-band top is the perfect cell's highest level, moved by r²SCAN's step from its k-point to the true top, and the gap of 0.5 eV is HSE06's by our DFT code. These values leave out spin–orbit coupling, which narrows the ground state's gap by 0.03 eV.", "The defect is neutral at every Fermi level, with no level found in the gap. No positive state was found to be stable in the gap. No negative state was found to be stable in the gap.", "Counting from the valence-band top, the study from r²SCAN+rVV10's energies, in the same gap, has no level in the gap.", "At a charge of 0, it has 5 Se at 2.53 to 2.89 Å, where Sn had 5 Se at 2.70 to 3.01 Å, and lies 0.7 Å off the site.", "The remaining notes are on the crystal's structure and ground state.", "The crystal lies 20 meV per atom above another structure of this formula, one from the Materials Project in space group Pnma.", "In r²SCAN+rVV10, a gap as narrow as this crystal's is often half the real one, or less."]}, "run_times": {"this_property": ["Our DFT code, r²SCAN single point, 2 runs (4 atoms): 4 s (120 k-points) and 7 s (420 k-points) on 4 vCPUs (AMD EPYC).", "Our DFT code, r²SCAN single point with band energies, 4 runs (4 atoms): from 5 s (192 k-points, bands at 4 k-points) to 12 s (216 k-points, bands at 203 k-points) on 4 vCPUs (AMD EPYC), summing to 30 s.", "Our DFT code, HSE06 single point with band energies (4 atoms, 189 k-points, bands at 10 k-points): 87 s on 16 vCPUs (AMD EPYC).", "Our DFT code, r²SCAN DFPT Γ-point phonons, permittivity and Born charges with their ground state (4 atoms, 420 k-points, 990-point k-mesh for the density and further k-points of its own for the field's response): 77 s on 16 vCPUs (AMD EPYC).", "pydefect, finite-size charge corrections, 12 runs: 3 s each on 4 vCPUs (AMD EPYC), summing to 36 s.", "Its runs, timed or not, include those on the perfect crystal, and the semilocal search for the defect's structures."]}}